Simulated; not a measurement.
{"formula": "Y2NiRh3", "space_group": "P6_3/mmc", "property": "magnetic ground state among collinear orders", "method": {"name": "r²SCAN", "program": "dft", "known_error": "On metals of V to Ni other than oxides and halides in our tests, it told rightly whether a magnet has a net moment or is an antiferromagnet in 82 of 96, made strong magnets' net moments 14% too large on average, and gave moments to 13 of 22 that have no magnetic order. Its competing phases and elements may have used any of our builds. Put on one zero, their energies agreed within 0.13 meV per atom in nine of ten, but about one magnetic run in fifty ended in another state."}, "notes": ["The moments are spins alone, and a site's is that within a sphere whose radius is about 0.4 of its atom's shortest bond.", "Moments that are too large can reverse the polarisation's sign, as they do in iron.", "In our tests r²SCAN made most magnetic metals' net moments too large, a few by over half. A weak moment can be several times too large, and even a large one may not be real."], "caution": "Some of these results are doubtful; see the notes after them.", "structure": {"cell": {"a": 5.343, "c": 8.282}, "sites": [["Y", "4f", "1/3", "2/3", 0.063], ["Ni", "2a", 0, 0, 0], ["Rh", "6h", 0.8341, 0.6682, 0.25]], "relaxed_in": "r²SCAN", "starting_structure": "a calculated one from the Alexandria database"}, "values": {"magnetic_order": "ferromagnetic", "kind_of_order_is_decided_in_this_method": true, "net_moment_μB_per_formula_unit": 0.86, "magnetisation_T": 0.098, "site_moments_μB": {"Y": -0.05, "Ni": 0.55, "Rh": 0.19}, "spin_polarisation_at_fermi_level_percent": -20, "list_of_orders": [{"order": "parallel spins", "energy_meV_per_magnetic_atom": 0}, {"order": "spins opposed in none of the Ni–Ni pairs at 4.14 Å and 1/3 at 5.34 Å (0.2 μB on only half of the Rh)", "energy_meV_per_magnetic_atom": 19.2}, {"order": "spins opposed in half of the Ni–Ni pairs at 4.14 Å and none at 5.34 Å (0.2 μB on only half of the Rh)", "energy_meV_per_magnetic_atom": 22}, {"order": "spins opposed in none of the Ni–Ni pairs at 4.14 Å and 2/3 at 5.34 Å (0.4 μB on Ni and 0.1 μB on Rh)", "energy_meV_per_magnetic_atom": 33}]}, "ground_state": {"method": "r²SCAN", "program": "dft", "energy_above_hull_meV_per_atom": 51}, "notes_on_the_results": {"notes": ["By their coarse meshes of k-points, the list's energies can be several meV off.", "The polarisation is averaged over about 0.1 eV, and is negative since it favours the minority spin.", "Another structure of this formula, one built by analogy with a form of Tb₂Co₃Ni, in space group R-3m, lies 48 meV per atom below the crystal.", "This is the lowest state found from eight collinear starts. The list's distances and energies, per Ni, are from rougher runs with fewer k-points, on the structure relaxed from parallel spins. With the two compared states relaxed and with the full k-points, the best other state of short period (spins opposed in none of the pairs at 4.14 Å and 2/3 at 5.34 Å) lies 32 meV per Ni higher. An order that turns over less often, as with two layers up and two down, or unevenly, as with one spin in four, lies closer to parallel spins, at +20 meV per Ni with the full k-points, but isn't counted as the best other state. At least one more order whose period is longer than the shortest in its direction lies closer too, and isn't counted either. The list leaves out further states, from +35 up."]}}